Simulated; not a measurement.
{"formula": "SrPd3Si", "space_group": "Imma", "property": "Bader charges", "method": {"name": "r²SCAN, with Bader's analysis of the density", "program": "our DFT code", "known_error": "In our tests on over 100 crystals, our DFT code's and VASP's mean charges of an element differed by 0.01 e in the median, and by about 0.3 e at most, in perchlorates, where our DFT code's match a calculation with all the electrons."}, "notes": ["Sites are numbered by element in the order of the structure's list, and are given only where an element's atoms differ by 0.05 e or more.", "A Bader charge is not an oxidation state: in a salt it's usually smaller, and in an alloy it also counts how the atoms share the space.", "Our own script averages the atoms' charges, and gives any maximum of the density on a bond between two like atoms of a non-metal or metalloid to those atoms.", "Electrons between the atoms, as in an electride, count as an atom's unless the density has a maximum there."], "caution": "The crystal's structure or ground state is in some doubt; see the notes after the results.", "structure": {"cell": {"a": 5.74, "b": 9.139, "c": 7.638}, "sites": [["Sr", "4e", 0, 0.25, 0.4504], ["Pd", "4e", 0, 0.25, 0.8994], ["Pd", "8g", 0.25, 0.5285, 0.25], ["Si", "4a", 0, 0, 0]], "relaxed_in": "r²SCAN", "starting_structure": "a calculated one from the Alexandria database"}, "values": {"mean_charges_e": {"Sr": 1.45, "Pd": -0.68, "Si": 0.59}, "charges_of_unlike_sites_e": {"Pd1": -0.64, "Pd2": -0.7}, "mean_basin_volumes_Å3": {"Sr": 19.1, "Pd": 22.4, "Si": 13.8}}, "ground_state": {"method": "r²SCAN", "program": "our DFT code", "energy_above_hull_meV_per_atom": 60, "magnetic_order": "none"}, "notes_on_the_results": {"notes": ["The remaining notes are on the crystal's structure and ground state.", "The crystal lies 60 meV per atom above another structure of this formula, one built by analogy with a form of SrPd₃P, in space group P4mm."]}, "run_times": {"this_property": ["Our DFT code, r²SCAN single point with Bader charges (10 atoms, 576 k-points): 12 s on 16 vCPUs (Intel Xeon)."]}}